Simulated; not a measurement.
{"formula": "LaIrSb", "space_group": "P-62m", "property": "relaxed structure and formation energy", "method": {"name": "r²SCAN", "program": "our DFT code", "known_error": "On compounds other than oxides and halides in our tests, it missed measured formation enthalpies by 0.06 eV per atom and volumes by 1.6% on average. Its competing phases and elements may have used any of our builds. Put on one zero, their energies agreed within 0.13 meV per atom in nine of ten, but about one magnetic run in fifty ended in another state."}, "notes": ["A learned potential took the relaxation's first steps, and DFT finished it. No distortion of lower symmetry was looked for, except any that an order of spins or orbitals brings, so the crystal may be unstable against one.", "The values with spin–orbit coupling rest on a further run, with no atom moved. All the others leave it out. In our tests on six compounds, our DFT code and VASP differed by 0.01 eV per atom on average in the coupling's effect on the formation energy.", "The hull is built from a list of measured and predicted phases of these elements, in the same method. Most of those were relaxed by a learned potential and then loosely by DFT, which in a few left the potential's cell as it was.", "In our tests the cohesive energies of 22 transition metals missed by 0.4 eV per atom on average, and a compound carries its elements' errors in proportion.", "The states at the Fermi level are averaged over about 0.1 eV.", "A label such as Ir1 counts that element's sites, in the structure's order.", "The formation energy is relative to double hcp La, fcc Ir and rhombohedral Sb."], "structure": {"cell": {"a": 7.542, "c": 4.238}, "sites": [["La", "3f", 0.4068, 0, 0], ["Ir", "1a", 0, 0, 0], ["Ir", "2d", "1/3", "2/3", 0.5], ["Sb", "3g", 0.739, 0, 0.5]], "relaxed_in": "r²SCAN", "before_relaxation": {"source": "a calculated one from the Open Quantum Materials Database", "space_group": "P-62m", "cell": {"a": 7.584, "c": 4.22}, "sites": [["La", "3f", 0.4078, 0, 0], ["Ir", "1a", 0, 0, 0], ["Ir", "2d", "1/3", "2/3", 0.5], ["Sb", "3g", 0.7409, 0, 0.5]]}}, "values": {"formation_energy_eV_per_atom": -0.922, "energy_above_hull_meV_per_atom": 108, "cohesive_energy_eV_per_atom": 5.46, "band_gap_eV": 0.0, "states_at_fermi_level_per_eV_per_atom": 0.69, "unenhanced_sommerfeld_coefficient_mJ_per_K2_per_mol_of_atoms": 1.62, "density_g_per_cm3": 10.81, "volume_Å3_per_atom": 23.19, "magnetic_order": "none", "formation_energy_with_spin_orbit_eV_per_atom": -0.906, "band_gap_with_spin_orbit_eV": 0.0, "states_at_fermi_level_with_spin_orbit_per_eV_per_atom": 0.64, "dimensions_of_bonding": 3, "is_polar": false, "nearest_neighbours_Å": {"Ir–Sb": 2.83, "La–Ir": 3.07}, "neighbours": {"La": "5 Ir (1 at 3.07 and 4 at 3.12 Å), 6 Sb (2 at 3.28 and 4 at 3.43 Å) and 4 La at 3.96 Å", "Ir1": "6 Sb at 2.89 Å and 3 La at 3.07 Å", "Ir2": "3 Sb at 2.83 Å and 6 La at 3.12 Å", "Sb": "4 Ir (2 at 2.83 and 2 at 2.89 Å), 6 La (2 at 3.28 and 4 at 3.43 Å) and 2 Sb at 3.41 Å"}, "lowest_mixture_of_other_formulas": [{"formula": "La2Ir3Sb4", "space_group": "Pnma", "share_of_atoms": 0.429, "formation_energy_eV_per_atom": -0.86, "structure_is_from": "the Materials Project"}, {"formula": "LaIr2", "space_group": "Fd-3m", "share_of_atoms": 0.286, "formation_energy_eV_per_atom": -0.781, "structure_is_from": "the Materials Project"}, {"formula": "LaSb", "space_group": "Fm-3m", "share_of_atoms": 0.286, "formation_energy_eV_per_atom": -1.534, "structure_is_from": "the Materials Project"}], "energy_above_that_mixture_meV_per_atom": 108}, "notes_on_the_results": {"notes": ["Another structure of this formula, one from the Materials Project in space group Pnma, lies 66 meV per atom below the crystal. That structure has a formation energy of −0.988 eV per atom and 23.4 Å³ per atom, and is listed with 12 atoms in its primitive cell. On its own mesh of k-points, that structure's gap is zero in r²SCAN.", "No lower state came from starting with parallel or opposed spins. The first, coarse run had moments, which died in the relaxation."]}, "run_times": {"relaxation_and_ground_state": ["The learned potential PET-MAD, first guess at the structure, which DFT may not use (9 atoms): 12 s on 4 vCPUs (AMD EPYC).", "Our DFT code, r²SCAN single point, 9 runs (9 atoms): from 7 s (324 k-points, light settings) to 31 s (225 k-points, spin-polarised, light settings) on 4 vCPUs, summing to 2.4 min.", "Our DFT code, r²SCAN single point, 3 runs (18 atoms, spin-polarised, light settings): from 15 s (5×5×5 k-mesh) to 41 s (162 k-points) on 16 vCPUs, summing to 93 s.", "Our DFT code, r²SCAN relaxation, 2 runs (9 atoms, 225 k-points, spin-polarised, 6 steps): 27 to 33 s each on 16 vCPUs (Intel Xeon).", "Our DFT code, r²SCAN single point with band energies (9 atoms, 243 k-points, bands at 120 k-points): 17 s on 16 vCPUs (Intel Xeon).", "Our DFT code, r²SCAN single point with density of states (9 atoms, 112 k-points, 896-point k-mesh for the density of states): 25 s on 4 vCPUs (Intel Xeon).", "Our DFT code, r²SCAN+SOC single point with density of states (9 atoms, 112 k-points, 896-point k-mesh for the density of states): 21 s on 16 vCPUs (AMD EPYC).", "Together these used 63 vCPU-minutes."]}}